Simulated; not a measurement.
{"formula": "AgRhAsO6", "space_group": "P-31c", "property": "electric field gradients and quadrupole couplings", "method": {"name": "r²SCAN", "program": "dft", "known_error": "In our tests on 74 crystals, none a known magnet or with a U, 83 quadrupole couplings lay typically 10% from the measured ones, but small ones can be far off, and in four salts with nearly degenerate d orbitals Fe's Mössbauer splittings were mostly 1.6 to 3 times too large."}, "notes": ["The gradients are for atoms at rest. Vzz is the tensor's principal value of largest size. A coupling is the size of eQVzz/h, for the isotope's tabulated quadrupole moment Q (Stone, IAEA, INDC(NDS)-0833, 2021).", "The remaining notes are on the crystal's structure and ground state.", "Without a U, r²SCAN can turn an insulating oxide or halide with moments into a metal.", "r²SCAN can give a metal moments that are too large, or that the real one lacks, and can choose the wrong order."], "caution": "Some of these results are doubtful; see the notes after them.", "structure": {"cell": {"a": 5.011, "c": 9.255}, "sites": [["Ag", "2b", 0, 0, 0], ["Rh", "2c", "1/3", "2/3", 0.25], ["As", "2d", "2/3", "1/3", 0.25], ["O", "12i", 0.0151, 0.3782, 0.6382]], "relaxed_in": "r²SCAN", "starting_structure": "a calculated one from the Alexandria database"}, "values": {"sites": {"Ag": {"Vzz_1e21_V_per_m2": 0.42, "asymmetry": 0.0}, "Rh": {"Vzz_1e21_V_per_m2": -6.84, "asymmetry": 0.0}, "As": {"Vzz_1e21_V_per_m2": 2.61, "asymmetry": 0.0, "Vzz_axis": "along c", "isotope": "75As", "quadrupole_coupling_size_MHz": 19.7, "highest_NQR_line_MHz": 9.83}, "O": {"Vzz_1e21_V_per_m2": -10.4, "asymmetry": 0.23, "isotope": "17O", "quadrupole_coupling_size_MHz": 6.41, "highest_NQR_line_MHz": 1.9}}}, "ground_state": {"method": "r²SCAN", "program": "dft", "energy_above_hull_meV_per_atom": 103, "magnetic_order": "ferrimagnetic"}, "notes_on_the_results": {"notes": ["By Löwdin's projections, As's p orbital along the axis of Vzz holds 0.64 electrons, and the two across it 0.67 each on average. These counts move charge from anions to cations, so they compare only between sites with like neighbours, and to about 0.03 electron. In our tests an imbalance of under 0.2 electron followed the gradient poorly.", "At Ag, Rh and O, a coarser mesh of k-points may change the gradient by up to a quarter, or by 0.04 × 10²¹ V/m² where it is small.", "The gradients are those of the magnetic state, whose order, uneven filling of the orbitals or slight distortion can give a site a gradient or an asymmetry that the structure's symmetry forbids. Where it makes a site's atoms differ, the largest is given. Vzz runs from +2.32 to +2.61 at As and from −6.84 to +0.11 at Rh. An NQR line leaves out the hyperfine field of that order, which would split it.", "The remaining notes are on the crystal's structure and ground state.", "In its magnetic order, a distortion shifts atoms by up to 0.02 Å, which is averaged out in the structure that is given.", "The ground state leaves out spin–orbit coupling, which is strong on Rh, and can change or remove the moments, and with them the order and any gap."]}, "run_times": {"this_property": ["r²SCAN single point with electric field gradients, 2 runs (18 atoms, spin-polarised): 52 s (600 k-points) and 2.2 min (1,183 k-points) on 16 vCPUs (AMD EPYC).", "r²SCAN single point (18 atoms, 600 k-points, spin-polarised): 54 s on 16 vCPUs (AMD EPYC).", "Together these used 63 vCPU-minutes."]}}